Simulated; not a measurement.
{"formula": "Rb2MnP2S6", "space_group": "P2_1/c", "property": "lattice thermal conductivity", "of": {"temperature_K": 300}, "method": {"name": "the phonons' Boltzmann equation with three-phonon, four-phonon and isotope scattering but none by spins, and wave-like tunnelling between branches, on forces from r²SCAN+rVV10", "program": "The DFT code, phono3py 4.13 and FourPhonon 1.3, with our own scripts for the force constants", "known_error": "In our test of r²SCAN near 300 K on 7 crystals with such strongly damped phonons, it was typically a factor of 1.4 from the measured value, and mostly too low. None of those was a metal or a magnet, or held hydrogen."}, "notes": ["The conductivity is a mean over directions, for the perfect lattice as it is at 0 K, whether or not that survives to this temperature.", "The force constants were fitted to the forces in 36 randomly displaced supercells, with Born charges found by perturbation theory with PBEsol+U, on the crystal as relaxed in that, with a U of 3.9 eV on Mn.", "The forces are those of the antiferromagnetic state that was calculated, at 0 K. Heat that the spins carry is left out, and so is their scattering of phonons. That scattering would lower the lattice's part, above all where the spins are disordered. In our test at 300 K, MnF₂, MnO and MnTe, and NiO and Fe₂O₃ with a U, came out at 0.7 to 1.4 times their measured conductivities, but Cr₂O₃ at 3.4 times.", "The strongest bonds set the cubic forces' share, which says little of a loosely held atom.", "The carriers' medians are weighted by the heat that each mode carries, and that of the free path needn't be the product of the other two. These medians follow whichever modes still carry the heat, so more scattering can raise them.", "The carriers' speed along a direction is only its part that way, and the figures that name no direction are of the mean.", "Branches are counted from the lowest at each wavevector.", "The phonons' mesh has 315 wavevectors, and a listed mode's share of the heat is that of all its equivalent wavevectors together. The modes nearest Γ also stand for the longer waves that the mesh misses, so their shares, and those of the lowest frequencies, depend on the mesh. The four-phonon rates are sampled at random, so the lifetime and share of a mode that is scattered mostly that way can be far off.", "Tunnelling between branches is in the conductivity, and is left out of the shares of the heat and of the medians.", "An element's sites are numbered in the order in which the structure lists them.", "The heat capacity and the diffusivity too are the vibrations' alone.", "Wavevectors q are in the reciprocal axes of the conventional cell.", "The remaining notes are on the crystal's structure and ground state.", "Without a U, the gap in r²SCAN+rVV10 of a compound with moments on an open d shell can be several times too narrow.", "r²SCAN+rVV10 can choose the wrong magnetic order, or give one to a crystal that really has none."], "caution": "Some of these results are doubtful; see the notes after them.", "structure": {"cell": {"a": 6.124, "b": 12.239, "c": 8.991, "beta": 124.55}, "sites": [["Rb", "4e", 0.2949, 0.1745, 0.5244], ["Mn", "2a", 0, 0, 0], ["P", "4e", 0.3423, 0.5408, 0.3728], ["S", "4e", 0.0443, 0.0698, 0.7451], ["S", "4e", 0.2235, 0.6689, 0.4534], ["S", "4e", 0.4727, 0.0774, 0.2481]], "relaxed_in": "r²SCAN+rVV10", "starting_structure": "a measured one from the Crystallography Open Database"}, "values": {"conductivity_W_per_m_K": 0.61, "conductivity_by_axis_W_per_m_K": {"a": 1.1, "b": 0.43, "c": 0.62}, "principal_conductivities_W_per_m_K": [0.34, 0.43, 1.1], "isotopically_pure_conductivity_W_per_m_K": 0.62, "conductivity_in_100_nm_grains_W_per_m_K": 0.55, "conductivity_by_axis_within_one_100_nm_grain_W_per_m_K": {"a": 0.97, "b": 0.38, "c": 0.56}, "frequency_below_which_heat_is_carried_in_100_nm_grains_cm-1": {"50%": 41, "90%": 177}, "percent_of_heat_by_the_lowest_three_branches_in_100_nm_grains": 45, "lattice_thermal_diffusivity_mm2_per_s": 0.43, "isochoric_heat_capacity_MJ_per_m3_K": 1.44, "heat_carriers": {"median_free_path_nm": 4.7, "median_speed_km_per_s": 1.8, "median_lifetime_ps": 3.1, "percent_of_heat_capacity_that_carries_half_the_heat": 1.2}, "heat_carriers_along_the_best_direction": {"median_speed_km_per_s": 1.7, "median_lifetime_ps": 1.8, "percent_of_heat_capacity_that_carries_half_the_heat": 1.0}, "heat_carriers_along_the_worst_direction": {"median_speed_km_per_s": 1.2, "median_lifetime_ps": 6.3, "percent_of_heat_capacity_that_carries_half_the_heat": 0.24}, "frequency_below_which_heat_is_carried_cm-1": {"50%": 34, "90%": 135}, "percent_of_heat_by_frequency_cm-1": {"0 to 100": 76, "100 to 200": 17, "200 to 300": 1, "300 to 400": 0, "400 to 500": 0, "500 to 600": 2, "over 600": 4}, "percent_of_heat_by_branch": {"1": 15, "2": 18, "3": 18, "4": 3, "5": 3, "6": 1, "7 to 66": 41}, "modes_that_carry_the_most_heat": [{"branch": 3, "at": "q = (1/9, 0, 0)", "equivalent_wavevectors": 2, "frequency_cm-1": 29, "speed_km_per_s": 4.3, "lifetime_ps": 13, "percent_of_heat": 4.8}, {"branch": 3, "at": "q = (0, 1/5, 0)", "equivalent_wavevectors": 2, "frequency_cm-1": 19, "speed_km_per_s": 3.3, "lifetime_ps": 14, "percent_of_heat": 2.7}, {"branch": 3, "at": "q = (1/9, 0, −1/7)", "equivalent_wavevectors": 2, "frequency_cm-1": 32, "speed_km_per_s": 4.2, "lifetime_ps": 6.5, "percent_of_heat": 2.3}, {"branch": 1, "at": "q = (0, 0, 1/7)", "equivalent_wavevectors": 2, "frequency_cm-1": 12, "speed_km_per_s": 2.5, "lifetime_ps": 18, "percent_of_heat": 2.3}, {"branch": 3, "at": "q = (1/9, 1/5, 0)", "equivalent_wavevectors": 4, "frequency_cm-1": 31, "speed_km_per_s": 3.1, "lifetime_ps": 6.3, "percent_of_heat": 2.0}, {"branch": 2, "at": "q = (1/9, 1/5, −1/7)", "equivalent_wavevectors": 4, "frequency_cm-1": 20, "speed_km_per_s": 2.5, "lifetime_ps": 9.8, "percent_of_heat": 1.9}, {"branch": 2, "at": "q = (0, 1/5, 1/7)", "equivalent_wavevectors": 4, "frequency_cm-1": 15, "speed_km_per_s": 2.1, "lifetime_ps": 12, "percent_of_heat": 1.9}, {"branch": 3, "at": "q = (0, 1/5, 1/7)", "equivalent_wavevectors": 4, "frequency_cm-1": 28, "speed_km_per_s": 2.8, "lifetime_ps": 6.3, "percent_of_heat": 1.6}], "heat_capacity_weighted_anharmonic_linewidth_percent_of_frequency": 6.0, "cubic_forces_at_classical_thermal_displacements_percent_of_harmonic": 18, "four_phonon_percent_of_heat_carrying_phonons_scattering": 22, "tunnelling_percent_of_conductivity": 26}, "ground_state": {"method": "r²SCAN+rVV10", "program": "dft", "energy_above_hull_meV_per_atom": 0, "magnetic_order": "antiferromagnetic"}, "notes_on_the_results": {"notes": ["The direction of the lowest principal value lies 4° from the normal to a and b.", "The conductivity would be 25% higher without four-phonon scattering, and unchanged in the relaxation-time approximation.", "Our own correction for the longest sound waves, which phono3py's mesh samples poorly, gives 10% of the conductivity.", "The grains' walls are taken to scatter every phonon. The conductivity in grains includes 0.16 W/(m K) of tunnelling, which was calculated again with the walls' scattering added to the modes' widths. The values by axis within one grain include tunnelling.", "Tunnelling isn't calculated again for the mean values without four-phonon scattering and with one isotope of each element, but is held at 0.16 W/(m K).", "By the fitted force constants, the lowest optical mode at Γ is 35 cm⁻¹, moving the atoms mostly along c, with 41% of its kinetic energy on S (14% on S2 and 13% on S1), 31% on Rb, 14% on Mn and 14% on P; and the lowest mode of the waves that double the cell, at q = (0, 1/2, 0), is 23 cm⁻¹, moving the atoms mostly along a, with 39% of its kinetic energy on S (13% on S3 and 13% on S2), 37% on Rb, 13% on P and 11% on Mn. Under 40 cm⁻¹ the fit can be off by tens of cm⁻¹, and can hide a weak instability. A mode can be low because its atoms are heavy, so these shares needn't show which atom is held most loosely.", "At 300 K its phonons are strongly damped. Heat then also shifts their frequencies, which is left out, and can change the value by a third or more.", "A separate calculation of its harmonic spectrum, by frozen waves, found no imaginary mode at its own wavevectors."]}, "run_times": {"this_property": ["Drawing of randomly displaced supercells: 2 s on 4 vCPUs (AMD EPYC).", "r²SCAN+rVV10 single point, 40 runs (spin-polarised): from 36 s (132 atoms, 2 k-points) to 3.0 min (220 atoms, 4 k-points) on 16 vCPUs, summing to 54 min.", "PBEsol+U single point, 2 runs (44 atoms, spin-polarised): 12 s (12 k-points) and 19 s (36 k-points) on 16 vCPUs (AMD EPYC).", "PBEsol+U relaxation (44 atoms, 12 k-points, spin-polarised, 7 steps): 20 s on 16 vCPUs (AMD EPYC).", "PBEsol+U single point with band energies, 2 runs (44 atoms, 36 k-points, spin-polarised): 48 s (bands at 25 k-points) and 73 s (bands at 57 k-points) on 16 vCPUs (AMD EPYC).", "PBEsol+U DFPT permittivity and Born charges with their ground state (44 atoms, 16 k-points, further k-points of its own for the field's response, spin-polarised): 1.9 min on 16 vCPUs (AMD EPYC).", "phono3py and FourPhonon, phonon Boltzmann transport with three-phonon scattering and randomly sampled four-phonon processes, after a fit of force constants to given forces (22 atoms, 315 three-phonon q-points): 7.9 min on 16 vCPUs (AMD EPYC).", "Together these used 18 vCPU-hours."]}}